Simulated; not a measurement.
{"formula": "NaTiSe2", "space_group": "R-3m", "property": "band gap", "method": {"name": "HSE06, without phonons or spin–orbit coupling", "program": "dft", "known_error": "In our tests on 44 magnetic insulators of 3d metals, HSE06 missed the measured gap, mostly an edge of absorption, by 0.7 eV on average, and was usually too wide."}, "notes": ["Whether the gap is direct is judged in the zone of the magnetic cell, which is twice as large as the crystal's primitive cell and folds its bands.", "HSE06 can hold up moments and open a false gap in a compound that is really a metal, as many with one d electron or a mixed valence are.", "The remaining notes are on the crystal's structure and ground state.", "Without a U, r²SCAN can turn an insulating sulfide or selenide with moments into a metal, as r²SCAN did GaV₄S₈ in our tests, though most such metals had no gap in HSE06 either.", "r²SCAN can give a metal moments that are too large, or that the real one lacks, and can choose the wrong order."], "caution": "Some of these results are doubtful; see the notes after them.", "structure": {"cell": {"a": 3.766, "c": 20.724}, "sites": [["Na", "3a", 0, 0, 0], ["Ti", "3b", 0, 0, 0.5], ["Se", "6c", 0, 0, 0.2381]], "relaxed_in": "r²SCAN", "starting_structure": "a calculated one from the Materials Cloud three-dimensional crystals database, as copied in the data set Massive Atomic Diversity"}, "values": {"band_gap_eV": 1.86, "gap_type": "indirect", "least_direct_gap_eV": 1.98, "sizes_of_the_largest_moments_within_atomic_spheres_μB": {"Ti": 0.86}}, "ground_state": {"method": "r²SCAN", "program": "dft", "energy_above_hull_meV_per_atom": 0, "band_gap_eV": 0.0, "magnetic_order": "antiferromagnetic", "kind_of_order_is_decided_in_this_method": false}, "notes_on_the_results": {"notes": ["HSE06's state is the lower of two that were found with the d or f orbitals filled differently, by 74 meV per atom.", "The structure was relaxed as a metal's, since r²SCAN leaves it no gap.", "The remaining notes are on the crystal's structure and ground state.", "The magnetic order is undecided, since the lowest states are too close to rank with confidence.", "The Ti ions lie on a symmetry axis and, by a rough count from the net moment, may have their d level partly filled, and no run started from a Jahn–Teller distortion that alternates from ion to ion. So r²SCAN could have missed a gap that needs such a distortion, or an order of the orbitals or charges."]}, "run_times": {"this_property": ["HSE06 single point with band energies, 6 runs (8 atoms, 98 k-points, spin-polarised): from 78 s (bands at 2 k-points) to 6.2 min (bands at 15 k-points) on 16 vCPUs (AMD EPYC), summing to 23 min.", "PBEsol+U single point, 2 runs (8 atoms, 16 k-points, spin-polarised): 4 to 6 s each on 4 vCPUs (AMD EPYC).", "PBEsol+U search for the lowest filling of the orbitals (8 atoms, 16 k-points, spin-polarised, light settings): 20 s on 4 vCPUs (AMD EPYC).", "Together these used 6.2 vCPU-hours."]}}